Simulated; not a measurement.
{"property": "formation energy and charge levels of a defect in a 2D semiconductor or insulator", "host": "monolayer SnO (litharge type)", "formula": "SnO", "defect": "Sb on a site of O", "symbol": "Sb_O", "series": ["Atoms on a site of O, in monolayer SnO, with what is put in changing", "Monolayers with Sb on the site of an anion, with the host changing"], "method": "Plane-wave PAW DFT in our DFT code, on a free-standing monolayer that repeats only in its plane, with no symmetry and no vibrations. r²SCAN+rVV10 made 117 rough relaxations in a cell of 64 sites at one k-point, from different sites, remade bonds, random moves and net spins, and from the lowest neutral shapes among 120 relaxations in a learned potential. The search had no starts from the learned potential PET-MAD. In 3,051 other cases its starts gave a neutral form over 0.1 eV (4% of a typical gap) below the other first starts' in 1.0%, and such a form of another defect in 2.4%. That test covered only neutral states. r²SCAN+rVV10 relaxed the lowest few at each charge in the main cell of 100 sites at Γ, and HSE06, which has no dispersion here, relaxed the lowest few of those, and each charge's shape at the next. r²SCAN+rVV10 also tried HSE06's lowest. rev-vdW-DF2 relaxed only r²SCAN+rVV10's lowest, or failing that HSE06's. Each of these three functionals has its own lattice, which is held. Forces were brought under 0.025 eV/Å. The charges from −2 to +2 were tried. The screened hybrid is a single point on HSE06's structure. It is r²SCAN with a share of exact exchange that follows the sheet's calculated screening, from 21% at short range to 100% at long range. Spin–orbit coupling is only in the values that name it, which are single points with any moment along the normal. Each listed charge's lowest state in the main cell was tested by our DFT code's search for lower electronic states. A charged cell is corrected to a lone defect by our own form of the dielectric-slab correction (after Komsa and others, Phys. Rev. X 4, 031044), with r²SCAN+rVV10's static polarisabilities and the far atoms' potentials. The large cell has 196 sites.", "lab_check_and_known_error": "This kind missed its lab check for levels, sites and ionisation energies, and passed it for the type of doping. The levels were measured by tunnelling in Mo and W dichalcogenides on substrates, while these sheets are free, and are themselves uncertain by 0.1 to 0.35 eV. With spin–orbit shifts added, HSE06's one-electron levels missed 21 measured depths by 0.30 eV on average (14% of the gap, against a mark of 10%), mostly by being shallower, and ordered 87% of clearly different pairs rightly. Its charge transition levels missed 12 by 0.29 eV (15%), the screened hybrid's by 0.27 (14%), and both ordered only 55% rightly. HSE06 had the measured type of doping in 24 of 26 cases, and the site, shape or spin in 10 of 14, some of them measured on thicker crystals, and two hosts' ionisation energies missed by 3% on average. Before doubtful measurements were set aside those were 25 of 29, 10 of 15 and, for three hosts, 6%. No formation energy was checked against a measurement. In r²SCAN+rVV10, and mostly in Mo and W dichalcogenides, a cell about twice as large moved formation energies and levels by 0.02 eV on average (under 1% of the mean energy or gap), though a shallow carrier's can move by 0.2. In that functional VASP repeated 49 formation energies to 0.02 eV on average (0.7% of their mean size), and 99 levels to under 0.01 eV (0.3% of the gap). In 59 cases from across this kind, a search with three times the starts found an HSE06 state that was over 0.1 eV lower (4% of a typical gap) at 10 of 195 charges, by up to 0.85 eV, though at none in a Mo or W dichalcogenide.", "definitions": "A defect counts as named while its guests stay near their sites and no other atom leaves its own by most of a bond. Other defects of the same atoms, such as swaps, weren't searched in full. Charge transition levels are thermodynamic, between the lowest shapes and spins found at each charge, and include the weakly screened energy of charging a sheet in vacuum. Of the band gaps, only the screened hybrid's and G₀W₀'s have that energy too, so a level just beyond another method's edge (a negative depth) can be inside a free sheet's gap. The screened hybrid's depths can be a few tenths of an eV too large, as its gap is mostly wider than G₀W₀'s and lacks spin–orbit coupling. A substrate or a dielectric would narrow the gap, and make donors and acceptors shallower. A carrier spreads over the cell if its mean weight on the outer half of the atoms is over 60% of that on all. A charge that is only such a carrier isn't counted, and a method that doesn't hold a charge has no value for its levels. A defect that is positive at mid-gap acts as a donor, and one that is negative as an acceptor, while a neutral one may still be a deep trap. There two charges are given where a level lies within 0.1 eV, and a neutral defect's spread carrier counts as given up. The screening length is 2π times the in-plane polarisability. One-electron levels are Kohn–Sham eigenvalues above that method's valence band, aligned by the far atoms with no charge correction. They're among the ten bands on either side of the last filled one, less those that spread over the cell. Without spin or spin–orbit coupling each holds two electrons. HSE06's solid reservoirs have r²SCAN+rVV10's cells, which are scaled to its own minimum unless they hold layers, chains or molecules. In a limit that is rich in one of the host's elements, the monolayer sets the other's, and no further compound is considered. A method in which the monolayer is unstable against its elements has no such limits. Heights count from the bent sheet, and nearest atoms are in Å from the defect's middle, with z along the normal. Moments are Hirshfeld's. A small v is a vacancy.", "notes": ["The defects' structures include a slight distortion of the whole sheet.", "In HSE06 and r²SCAN+rVV10 neutral Sb_O is metastable, since the same atoms are lower as another defect, which is described at the end. No barrier between them was calculated, and no other neutral value is of that form.", "Sb_O(+2) bends or strains the whole cell, so its energy depends on the cell's size.", "The charge +3 wasn't tried, and may be stable too.", "In the screened hybrid the charge -2 isn't listed as stable, since it's the lowest only at Fermi levels where the perfect sheet itself traps carriers, or within 0.05 eV of those."], "host_values": {"lattice_constants_Å": {"HSE06": [3.778], "r²SCAN+rVV10": [3.755], "rev-vdW-DF2": [3.815]}, "bonds_in_HSE06_Å": {"Sn–O": [2.22]}, "band_gap_eV": {"HSE06": 3.99, "screened hybrid": 5.62, "r²SCAN+rVV10": 3.42, "rev-vdW-DF2": 3.05, "r²SCAN+rVV10 with spin–orbit coupling": 3.41, "G₀W₀ from r²SCAN, on HSE06's structure": 5.5}, "valence_band_from_the_vacuum_eV": {"HSE06": -6.1, "screened hybrid": -7.05, "r²SCAN+rVV10": -5.85, "rev-vdW-DF2": -5.58, "r²SCAN+rVV10 with spin–orbit coupling": -5.86}, "static_screening_length_in_r²SCAN+rVV10_Å": 35.6, "carriers_trapped_by_the_perfect_sheet": {"about": "In the same cells and methods, the sheet with no defect was searched for a pair of holes or of electrons that traps itself, from joined atoms and broken bonds, and in HSE06 for a single carrier, from a few distortions. A positive depth means that they are lower trapped than in the band, and a negative one that the state is metastable. No barrier to trapping was calculated, and none of this was checked against a measurement.", "states": [{"carriers": "an electron", "structure_in_HSE06": "Of the host's atoms, these have drawn apart: O–Sn from 2.22 to 3.40 Å (×2). The sheet bends by 0.2 Å across the cell. The largest moment is 0.62 μB, on Sn.", "transition": "(0/-1)", "below_the_conduction_band_eV": {"HSE06": 0.28, "screened hybrid": 0.99}}, {"carriers": "two electrons", "structure_in_HSE06": "Of the host's atoms, these have drawn together: Sn–Sn from 3.78 to 2.96 Å. Of the host's atoms, these have drawn apart: O–Sn from 2.22 to 3.37 Å (×2) and O–Sn from 2.22 to 3.41 Å (×2). The sheet bends by 0.2 Å across the cell.", "transition": "(0/-2)", "below_the_conduction_band_eV": {"HSE06": 0.14, "screened hybrid": 0.84, "r²SCAN+rVV10": -0.21}}, {"carriers": "a hole", "structure_in_HSE06": "No bond is made or broken. The largest moment is 0.52 μB, on Sn.", "transition": "(+1/0)", "above_the_valence_band_eV": {"HSE06": 0.01, "screened hybrid": 0.78}}, {"carriers": "two holes", "structure_in_HSE06": "One O lies 0.25 Å from the sheet's middle plane, with 1 O at 1.45 Å and 2 Sn at 2.18 and 2.20 Å. A site of O is empty, and around it Sn–Sn is 3.74, 3.85, 3.89, 4.02, 4.16 and 4.33 Å, against 3.54 and 3.78 Å in the perfect sheet. Of the host's atoms, these have drawn apart: O–Sn from 2.22 to 2.68 Å and O–Sn from 2.22 to 2.90 Å. The sheet bends by 0.3 Å across the cell.", "transition": "(+2/0)", "above_the_valence_band_eV": {"HSE06": -1.02, "screened hybrid": -0.39, "r²SCAN+rVV10": -1.55}}]}, "formation_energy_eV_per_formula_unit": {"HSE06": -2.35, "r²SCAN+rVV10": -2.63, "rev-vdW-DF2": -2.62}}, "formation_energy_when_neutral_eV": {"caution": "Some of these results are doubtful; see the notes after them.", "from solid Sb (R-3m) and O₂ gas": {"HSE06": 5.04, "r²SCAN+rVV10": 5.61, "rev-vdW-DF2": 5.28, "r²SCAN+rVV10 in the large cell": 5.54}, "on the two limits": "They are lower bounds, since a guest's own compounds with the host's elements may form first, which can raise them by several eV.", "Sn-rich, with Sb from solid Sb (R-3m)": {"HSE06": 2.69, "r²SCAN+rVV10": 2.98, "rev-vdW-DF2": 2.66}, "O-rich, with Sb from solid Sb (R-3m)": {"HSE06": 5.04, "r²SCAN+rVV10": 5.61, "rev-vdW-DF2": 5.28}, "notes_on_the_results": {"caution": ["At the charge 0 the same atoms were 0.1 eV lower as another defect, in HSE06, which isn't counted."]}}, "charge_with_the_Fermi_level_at_mid_gap": {"HSE06": "-1", "screened hybrid": "-1", "r²SCAN+rVV10": "-1", "rev-vdW-DF2": "-1"}, "charges_stable_within_the_gap": {"HSE06": [2, 1, 0, -1], "screened hybrid": [2, 1, 0, -1]}, "charge_transition_levels": [{"transition": "(+2/+1)", "caution": "Some of these results are doubtful; see the notes after them.", "from_the_vacuum_eV": {"HSE06": -5.74, "screened hybrid": -5.91, "r²SCAN+rVV10": -5.94, "rev-vdW-DF2": -5.76, "r²SCAN+rVV10 with spin–orbit coupling": -5.95, "r²SCAN+rVV10 in the large cell": -6.07}, "above_the_valence_band_eV": {"HSE06": 0.36, "screened hybrid": 1.15, "r²SCAN+rVV10": -0.09, "rev-vdW-DF2": -0.18, "r²SCAN+rVV10 with spin–orbit coupling": -0.09, "r²SCAN+rVV10 in the large cell": -0.22}, "below_the_conduction_band_eV": {"HSE06": 3.64, "screened hybrid": 4.47, "r²SCAN+rVV10": 3.5, "rev-vdW-DF2": 3.23, "r²SCAN+rVV10 with spin–orbit coupling": 3.5, "r²SCAN+rVV10 in the large cell": 3.64}, "notes_on_the_results": {"caution": ["At the charge +1 the same atoms were 0.7 eV lower as another defect, in HSE06, which isn't counted."]}}, {"transition": "(+1/0)", "caution": "Some of these results are doubtful; see the notes after them.", "from_the_vacuum_eV": {"HSE06": -5.13, "screened hybrid": -5.54, "r²SCAN+rVV10": -5.18, "rev-vdW-DF2": -4.89, "r²SCAN+rVV10 with spin–orbit coupling": -5.21, "r²SCAN+rVV10 in the large cell": -5.1}, "above_the_valence_band_eV": {"HSE06": 0.97, "screened hybrid": 1.51, "r²SCAN+rVV10": 0.68, "rev-vdW-DF2": 0.69, "r²SCAN+rVV10 with spin–orbit coupling": 0.65, "r²SCAN+rVV10 in the large cell": 0.75}, "below_the_conduction_band_eV": {"HSE06": 3.02, "screened hybrid": 4.11, "r²SCAN+rVV10": 2.74, "rev-vdW-DF2": 2.36, "r²SCAN+rVV10 with spin–orbit coupling": 2.75, "r²SCAN+rVV10 in the large cell": 2.67}, "notes_on_the_results": {"caution": ["At the charge +1 the same atoms were 0.7 eV lower as another defect, in HSE06, which isn't counted. At the charge 0 the same atoms were 0.1 eV lower as another defect, in HSE06, which isn't counted."]}}, {"transition": "(0/-1)", "caution": "Some of these results are doubtful; see the notes after them.", "from_the_vacuum_eV": {"HSE06": -4.79, "screened hybrid": -4.88, "r²SCAN+rVV10": -4.82, "rev-vdW-DF2": -4.65, "r²SCAN+rVV10 with spin–orbit coupling": -4.82, "r²SCAN+rVV10 in the large cell": -4.82}, "above_the_valence_band_eV": {"HSE06": 1.31, "screened hybrid": 2.17, "r²SCAN+rVV10": 1.03, "rev-vdW-DF2": 0.94, "r²SCAN+rVV10 with spin–orbit coupling": 1.04, "r²SCAN+rVV10 in the large cell": 1.03}, "below_the_conduction_band_eV": {"HSE06": 2.68, "screened hybrid": 3.45, "r²SCAN+rVV10": 2.38, "rev-vdW-DF2": 2.11, "r²SCAN+rVV10 with spin–orbit coupling": 2.37, "r²SCAN+rVV10 in the large cell": 2.38}, "notes_on_the_results": {"caution": ["At the charge 0 the same atoms were 0.1 eV lower as another defect, in HSE06, which isn't counted."]}}, {"transition": "(-1/-2)", "caution": "Some of these results are doubtful; see the notes after them.", "from_the_vacuum_eV": {"HSE06": -1.78, "screened hybrid": -1.9, "r²SCAN+rVV10": -1.9, "rev-vdW-DF2": -1.78, "r²SCAN+rVV10 with spin–orbit coupling": -1.9, "r²SCAN+rVV10 in the large cell": -1.9}, "above_the_valence_band_eV": {"HSE06": 4.32, "screened hybrid": 5.16, "r²SCAN+rVV10": 3.96, "rev-vdW-DF2": 3.8, "r²SCAN+rVV10 with spin–orbit coupling": 3.96, "r²SCAN+rVV10 in the large cell": 3.96}, "below_the_conduction_band_eV": {"HSE06": -0.33, "screened hybrid": 0.46, "r²SCAN+rVV10": -0.54, "rev-vdW-DF2": -0.75, "r²SCAN+rVV10 with spin–orbit coupling": -0.55, "r²SCAN+rVV10 in the large cell": -0.54}, "notes_on_the_results": {"caution": ["In HSE06 and the screened hybrid the perfect sheet's own level for trapped electrons is deeper than this one or within 0.2 eV of it, so in this step the defect holds them little better, if at all. At the charge -2 the same atoms were 0.2 eV lower as another defect, in HSE06, which isn't counted."]}}], "agreement_of_the_methods": "HSE06, r²SCAN+rVV10 and rev-vdW-DF2 agree on the sign of the formation energy from the elements, and span 0.57 eV, or 10% of the largest. HSE06, screened hybrid, r²SCAN+rVV10 and rev-vdW-DF2 agree on its charge at mid-gap. From the vacuum, the 4 functionals' (+2/+1) levels span 0.20 eV, or 5% of HSE06's gap. From the vacuum, the 4 functionals' (+1/0) levels span 0.65 eV, or 16% of HSE06's gap. From the vacuum, the 4 functionals' (0/-1) levels span 0.23 eV, or 6% of HSE06's gap. From the vacuum, the 4 functionals' (-1/-2) levels span 0.12 eV, or 3% of HSE06's gap.", "states": [{"charge": 2, "method": "HSE06", "net_spin_μB": 1, "structure": "One O lies 0.61 Å along the normal and 0.90 Å sideways from a site of O, with 3 Sn at 2.08, 2.11 and 2.13 Å. From it, that site's other neighbours are 1 Sn at 3.36 Å. One O lies 0.77 Å along the normal and 0.67 Å sideways from a site of O, with 3 Sn at 2.04, 2.09 and 2.14 Å. From it, that site's other neighbours are 1 Sn at 3.42 Å. One Sn lies 1.37 Å outwards and 1.29 Å sideways from a site of Sn, with 2 O at 2.06 and 2.15 Å and 1 Sb at 2.94 Å. From it, that site's other neighbours are 1 O at 4.08 Å. One O lies 0.73 Å along the normal and 0.65 Å sideways from a site of O, with 3 Sn at 2.11, 2.15 and 2.23 Å. From it, that site's other neighbours are 1 Sn at 2.61 Å. One O lies 1.34 Å along the normal and 0.98 Å sideways from a site of O, with 3 Sn at 2.06, 2.10 and 2.22 Å. From it, that site's other neighbours are 1 Sn at 3.73 Å. One Sb lies 1.17 Å sideways from a site of Sn, with 1 O at 2.02 Å and 3 Sn at 2.94, 3.05 and 3.10 Å. A site of O is empty, and around it Sn–Sn is 3.57, 3.92 and 4.06 Å, against 3.54 and 3.78 Å in the perfect sheet. Of the host's atoms, these have drawn apart: O–Sn from 2.22 to 2.88 Å and O–Sn from 2.22 to 3.01 Å. The sheet bends by 0.6 Å across the cell.", "largest_moments_μB": ["Sb 0.47", "Sn 0.19", "Sn 0.05"], "Bader_charges_e": ["O -1.35", "O -1.34", "Sn +1.18", "O -1.37", "O -1.34", "Sb +0.34"], "one_electron_levels_in_the_gap_eV": {"HSE06": ["0.48: up, filled, 39% on Sb, 36% on Sn, 25% on O", "2.84: up, empty, 48% on Sn, 30% on O, 22% on Sb", "3.12: up, empty, 72% on Sn, 22% on O, 6% on Sb", "3.38: up, empty, 69% on Sn, 27% on O", "3.60: up, empty, 70% on Sn, 28% on O", "3.64: up, empty, 69% on Sn, 30% on O", "3.74: up, empty, 70% on Sn, 28% on O", "3.81: up, empty, 69% on Sn, 28% on O", "0.11: down, filled, 52% on Sn, 26% on Sb, 21% on O", "1.76: down, empty, 40% on Sn, 38% on Sb, 22% on O", "2.94: down, empty, 50% on Sn, 30% on O, 20% on Sb", "3.20: down, empty, 70% on Sn, 23% on O, 7% on Sb", "3.45: down, empty, 69% on Sn, 28% on O", "3.61: down, empty, 70% on Sn, 28% on O", "3.67: down, empty, 69% on Sn, 30% on O", "3.78: down, empty, 70% on Sn, 28% on O", "3.84: down, empty, 70% on Sn, 28% on O"], "r²SCAN+rVV10 with spin–orbit coupling": ["0.38: filled", "1.21: empty", "2.19: empty", "2.29: empty", "2.55: empty", "2.62: empty", "2.76: empty", "2.81: empty", "2.98 (×2): empty", "3.03 (×2): empty", "3.15 (×2): empty", "3.22 (×2): empty"]}, "charge_correction_eV": 3.08, "nearest_atoms": ["O 1.72 2.52 0.79", "O 3.41 4.19 -0.69", "Sn -2.33 -1.58 -2.78", "O -3.19 -0.89 -0.94", "O -2.01 -3.28 -1.66", "Sb 0.05 -1.07 -1.13", "Sn -2.89 -3.19 0.26", "Sn 0.60 -3.24 1.01", "O 0.30 -4.81 -0.31", "Sn -3.15 0.34 0.77", "O -0.27 0.60 -0.02", "Sn 2.87 2.24 -0.99", "Sn 1.13 0.73 1.67", "Sn 4.57 4.36 1.03", "Sn 0.82 4.27 1.54", "Sn 2.79 6.16 -1.28", "Sn -0.97 2.31 -1.23", "Sn -1.23 -5.36 -1.71", "Sn -5.35 -1.22 -1.40", "O -0.80 3.86 0.19", "O 1.13 5.80 0.11", "Sn 3.06 -1.49 -0.91", "O 2.73 -0.12 0.64", "O 2.58 -3.28 0.16", "O -4.89 -3.07 -0.42", "O 4.59 6.35 0.07", "O -3.04 -5.27 -0.31", "O -5.13 0.64 0.02", "O 4.67 1.94 0.13", "O 6.37 4.25 -0.09"], "next_states_found": [{"higher_by_eV": {"HSE06": 0.9}, "net_spin_μB": 1, "structure": "One Sn lies 0.91 Å outwards and 0.74 Å sideways from a site of Sn, with 2 O at 2.06 and 2.20 Å and 1 Sb at 2.96 Å. One O lies 0.92 Å along the normal and 0.74 Å sideways from a site of O, with 3 Sn at 2.01, 2.11 and 2.18 Å. One O lies 0.97 Å along the normal and 0.53 Å sideways from a site of O, with 1 Sb at 2.04 Å and 2 Sn at 2.20 and 2.37 Å. From it, that site's other neighbours are 2 Sn at 2.54 and 3.60 Å. One Sn lies 0.59 Å outwards and 0.71 Å sideways from a site of Sn, with 2 O at 2.05 and 2.07 Å, 1 Sb at 3.10 Å and 1 Sn at 3.19 Å. One O lies 1.07 Å along the normal and 0.86 Å sideways from a site of O, with 3 Sn at 2.03, 2.10 and 2.17 Å. One Sb lies 0.52 Å along the normal and 0.47 Å sideways from a site of O, with 1 O at 2.04 Å and 4 Sn at 2.96, 3.04, 3.08 and 3.10 Å. Of the host's atoms, these have drawn apart: O–Sn from 2.22 to 3.12 Å. The sheet bends by 0.4 Å across the cell."}]}, {"charge": 1, "method": "HSE06", "net_spin_μB": 0, "structure": "One Sn lies 0.74 Å outwards and 0.73 Å sideways from a site of Sn, with 2 O at 2.08 and 2.20 Å and 1 Sb at 2.88 Å. One O lies 1.04 Å along the normal and 0.76 Å sideways from a site of O, with 3 Sn at 2.03, 2.10 and 2.15 Å. One O lies 1.06 Å along the normal and 0.76 Å sideways from a site of O, with 3 Sn at 2.03, 2.11 and 2.15 Å. From it, that site's other neighbours are 1 Sn at 3.90 Å. One Sb lies 0.33 Å along the normal and 0.31 Å sideways from a site of O, with 1 O at 2.14 Å and 4 Sn at 2.88, 3.01 (×2) and 3.12 Å. Of the host's atoms, these have drawn apart: O–Sn from 2.22 to 3.32 Å and O–Sn from 2.22 to 3.48 Å. The sheet bends by 0.2 Å across the cell.", "Bader_charges_e": ["Sn +1.10", "O -1.34", "O -1.35", "Sb -0.01"], "one_electron_levels_in_the_gap_eV": {"HSE06": ["0.31: filled, 51% on Sn, 29% on Sb, 20% on O", "2.32: empty, 57% on Sn, 25% on O, 19% on Sb", "3.09: empty, 71% on Sn, 23% on O, 6% on Sb", "3.36: empty, 66% on Sn, 26% on O, 8% on Sb", "3.44: empty, 74% on Sn, 20% on O, 6% on Sb", "3.66: empty, 70% on Sn, 28% on O", "3.78: empty, 71% on Sn, 28% on O"], "r²SCAN+rVV10 with spin–orbit coupling": ["0.16 (×2): filled", "1.79 (×2): empty", "2.48 (×2): empty", "2.75 (×2): empty", "2.87 (×2): empty", "3.06 (×2): empty", "3.19 (×2): empty", "3.37 (×2): empty"]}, "charge_correction_eV": 0.83, "nearest_atoms": ["Sn 1.84 -0.40 -1.90", "O 1.29 -2.62 1.16", "O -2.60 2.67 1.17", "Sb -0.47 0.28 -0.31", "O 1.31 1.39 -0.73", "Sn 1.17 -3.56 -0.72", "Sn -2.47 3.63 -0.70", "Sn -0.60 -2.10 1.71", "Sn -0.75 2.28 1.93", "O 3.07 -0.61 -0.24", "Sn -4.66 2.11 1.35", "Sn 3.36 -2.06 1.34", "O -4.39 0.63 -0.18", "Sn -3.09 0.17 -1.78", "O -4.55 3.89 0.03", "O 3.28 -3.80 0.02", "O -1.04 -3.58 0.27", "O -0.20 3.65 0.43", "O -2.89 -1.55 -0.63", "Sn 2.90 1.55 0.90", "O 0.99 -5.48 0.05", "O -2.24 5.56 0.10", "Sn 5.18 -0.23 -1.21"], "next_states_found": [{"higher_by_eV": {"HSE06": 0.69}, "net_spin_μB": 2, "structure": "One Sn lies 0.60 Å outwards and 0.74 Å sideways from a site of Sn, with 2 O at 2.03 and 2.06 Å, 1 Sb at 2.93 Å and 1 Sn at 3.25 Å. One O lies 0.78 Å along the normal and 0.71 Å sideways from a site of O, with 3 Sn at 2.03, 2.12 and 2.21 Å. From it, that site's other neighbours are 1 Sn at 3.15 Å. One Sn lies 0.90 Å outwards and 0.80 Å sideways from a site of Sn, with 2 O at 2.07 and 2.09 Å and 1 Sb at 2.97 Å. One O lies 0.77 Å along the normal and 0.66 Å sideways from a site of O, with 3 Sn at 2.01, 2.11 and 2.18 Å. One O lies 0.93 Å along the normal and 0.75 Å sideways from a site of O, with 3 Sn at 2.04, 2.11 and 2.16 Å. One O lies 1.03 Å along the normal and 0.70 Å sideways from a site of O, with 3 Sn at 2.07, 2.12 and 2.23 Å. From it, that site's other neighbours are 1 Sn at 3.68 Å. One Sb lies 0.73 Å along the normal and 0.27 Å sideways from a site of O, with 4 Sn at 2.93 (×2), 2.97 and 3.01 Å. The sheet bends by 0.3 Å across the cell."}]}, {"charge": 0, "method": "HSE06", "net_spin_μB": 1, "structure": "One O lies 0.92 Å along the normal and 0.81 Å sideways from a site of O, with 3 Sn at 2.07, 2.10 and 2.14 Å. From it, that site's other neighbours are 1 Sn at 3.50 Å. One O lies 0.86 Å along the normal and 0.75 Å sideways from a site of O, with 3 Sn at 2.02, 2.11 and 2.17 Å. From it, that site's other neighbours are 1 Sn at 3.79 Å. One O lies 1.03 Å along the normal and 0.80 Å sideways from a site of O, with 3 Sn at 2.07, 2.09 and 2.15 Å. From it, that site's other neighbours are 1 Sn at 3.98 Å. One O lies 1.02 Å along the normal and 0.82 Å sideways from a site of O, with 3 Sn at 2.07, 2.10 and 2.17 Å. From it, that site's other neighbours are 1 Sn at 3.92 Å. One Sb lies 0.21 Å along the normal and 0.23 Å sideways from a site of O, with 4 Sn at 2.82 and 2.93 (×3) Å. The sheet bends by 0.2 Å across the cell.", "largest_moments_μB": ["Sn 0.39", "Sb 0.32", "Sn 0.07"], "Bader_charges_e": ["O -1.35", "O -1.34", "O -1.35", "O -1.35", "Sb -0.53"], "one_electron_levels_in_the_gap_eV": {"HSE06": ["0.04: up, filled, 56% on Sn, 31% on O, 13% on Sb", "0.19: up, filled, 46% on Sn, 32% on Sb, 22% on O", "0.32: up, filled, 55% on Sn, 29% on Sb, 16% on O", "3.33: up, empty, 69% on Sn, 25% on O, 6% on Sb", "3.47: up, empty, 69% on Sn, 25% on O, 7% on Sb", "3.52: up, empty, 70% on Sn, 24% on O, 7% on Sb", "3.71: up, empty, 72% on Sn, 25% on O", "3.89: up, empty, 70% on Sn, 29% on O", "3.93: up, empty, 70% on Sn, 29% on O", "0.26: down, filled, 48% on Sn, 33% on Sb, 19% on O", "0.33: down, filled, 49% on Sn, 32% on Sb, 19% on O", "1.32: down, empty, 54% on Sn, 30% on Sb, 16% on O", "3.41: down, empty, 70% on Sn, 26% on O", "3.50: down, empty, 70% on Sn, 24% on O, 7% on Sb", "3.56: down, empty, 69% on Sn, 24% on O, 7% on Sb", "3.75: down, empty, 72% on Sn, 27% on O", "3.91: down, empty, 70% on Sn, 29% on O", "3.95: down, empty, 70% on Sn, 30% on O"], "r²SCAN+rVV10 with spin–orbit coupling": ["0.08: filled", "0.22 (×2): filled", "0.36: filled", "0.95: empty", "2.78 (×2): empty", "2.90: empty", "2.94: empty", "3.03 (×2): empty", "3.08 (×2): empty", "3.32 (×2): empty", "3.37 (×3): empty"]}, "nearest_atoms": ["O 1.86 -2.70 1.03", "O 2.68 1.83 -0.76", "O -2.65 -1.83 -1.09", "O -1.83 2.71 1.11", "Sb -0.19 0.02 0.29", "Sn -3.56 -1.73 0.79", "Sn -1.70 3.62 -0.78", "Sn 1.77 -3.65 -0.83", "Sn 2.17 -0.06 -1.25", "Sn 0.06 2.44 1.91", "Sn -0.03 -2.47 1.83", "Sn -2.27 0.09 -1.77", "Sn 3.74 1.85 1.06", "Sn 3.91 -2.18 1.38", "Sn -2.03 -3.88 -1.31", "Sn -3.89 2.06 1.27", "Sn 2.11 3.89 -1.14", "O 3.72 -0.57 -0.02", "O -3.68 0.54 -0.24", "O -0.48 -3.74 0.18", "O 0.56 3.76 0.33", "O 3.89 3.88 0.21", "O -3.83 3.81 -0.08", "O 3.89 -3.86 -0.06", "O -3.76 -3.85 0.06", "O 5.58 1.62 0.10", "O -5.50 -1.63 -0.01", "O -1.61 5.56 0.05", "O 1.66 -5.59 -0.02"], "next_states_found": [{"higher_by_eV": {"HSE06": 0.04}, "net_spin_μB": 1, "structure": "One O lies 1.02 Å along the normal and 0.77 Å sideways from a site of O, with 3 Sn at 2.05, 2.10 and 2.14 Å. From it, that site's other neighbours are 1 Sn at 3.91 Å. One O lies 0.86 Å along the normal and 0.64 Å sideways from a site of O, with 3 Sn at 2.08, 2.10 and 2.16 Å. From it, that site's other neighbours are 1 Sn at 3.65 Å. One O lies 0.85 Å along the normal and 0.62 Å sideways from a site of O, with 3 Sn at 2.08, 2.11 and 2.17 Å. From it, that site's other neighbours are 1 Sn at 3.66 Å. One O lies 1.01 Å along the normal and 0.78 Å sideways from a site of O, with 3 Sn at 2.05, 2.10 and 2.15 Å. From it, that site's other neighbours are 1 Sn at 3.89 Å. One Sb lies 0.22 Å along the normal from a site of O, with 4 Sn at 2.92 (×2) and 2.97 (×2) Å. The sheet bends by 0.2 Å across the cell."}, {"higher_by_eV": {"HSE06": 0.13}, "net_spin_μB": 1, "structure": "One Sn lies 0.79 Å outwards and 1.18 Å sideways from a site of Sn, with 2 O at 2.12 Å, 1 Sb at 2.89 Å and 1 Sn at 3.30 Å. From it, that site's other neighbours are 1 O at 4.00 Å. One Sb lies 0.54 Å beyond the sheet's outer plane of atoms, in a hollow, with 4 Sn at 2.89, 2.97, 3.03 and 3.21 Å. A site of O is empty, and around it Sn–Sn is 3.39, 3.63 and 3.83 Å, against 3.54 and 3.78 Å in the perfect sheet. Those two sites are 2.22 Å apart. Of the host's atoms, these have drawn apart: O–Sn from 2.22 to 2.84 Å. The sheet bends by 0.4 Å across the cell."}]}, {"charge": -1, "method": "HSE06", "net_spin_μB": 0, "structure": "One O lies 1.00 Å along the normal and 0.80 Å sideways from a site of O, with 3 Sn at 2.09 (×2) and 2.13 Å. From it, that site's other neighbours are 1 Sn at 3.87 Å. One O lies 1.00 Å along the normal and 0.79 Å sideways from a site of O, with 3 Sn at 2.09 (×2) and 2.13 Å. From it, that site's other neighbours are 1 Sn at 3.86 Å. One O lies 1.00 Å along the normal and 0.80 Å sideways from a site of O, with 3 Sn at 2.09 (×2) and 2.13 Å. From it, that site's other neighbours are 1 Sn at 3.87 Å. One O lies 0.99 Å along the normal and 0.80 Å sideways from a site of O, with 3 Sn at 2.09 (×2) and 2.13 Å. From it, that site's other neighbours are 1 Sn at 3.86 Å. One Sb lies on a site of O, with 4 Sn at 2.89 Å. The sheet bends by 0.2 Å across the cell.", "Bader_charges_e": ["O -1.35", "O -1.35", "O -1.35", "O -1.35", "Sb -0.74"], "one_electron_levels_in_the_gap_eV": {"HSE06": ["0.51 (×2): filled, 45% on Sn, 37% on Sb, 18% on O", "0.70: filled, 59% on Sn, 28% on Sb, 13% on O", "3.44: empty, 71% on Sn, 26% on O", "3.63 (×2): empty, 69% on Sn, 25% on O, 6% on Sb", "3.79: empty, 74% on Sn, 22% on O", "3.97 (×2): empty, 70% on Sn, 29% on O"], "r²SCAN+rVV10 with spin–orbit coupling": ["0.05 (×2): filled", "0.33 (×2): filled", "0.55 (×2): filled", "0.61 (×2): filled", "2.91 (×2): empty", "3.09 (×2): empty", "3.15 (×2): empty", "3.24 (×2): empty"]}, "charge_correction_eV": 0.67, "nearest_atoms": ["O 1.86 -2.69 1.05", "O 2.68 1.86 -1.04", "O -2.68 -1.86 -1.04", "O -1.86 2.69 1.03", "Sb 0.00 0.00 0.00", "Sn 1.70 -3.59 -0.82", "Sn 3.59 1.70 0.83", "Sn -3.59 -1.70 0.83", "Sn -1.70 3.60 -0.85", "Sn -0.06 -2.29 1.77", "Sn 2.29 -0.06 -1.76", "Sn 0.06 2.29 1.75", "Sn -2.28 0.05 -1.76", "Sn -3.88 2.06 1.25", "Sn -2.06 -3.89 -1.25", "Sn 2.06 3.88 -1.27", "Sn 3.88 -2.06 1.27", "O 3.72 -0.49 -0.20", "O -3.72 0.49 -0.21", "O 0.49 3.73 0.19", "O -0.49 -3.73 0.21", "O -3.80 -3.88 0.10", "O 3.80 3.88 0.09", "O 3.88 -3.80 -0.09", "O -3.88 3.80 -0.11", "O -5.54 -1.67 0.02", "O 1.67 -5.54 -0.01", "O -1.66 5.55 -0.03", "O 5.54 1.66 0.02"], "next_states_found": [{"higher_by_eV": {"HSE06": 0.61}, "net_spin_μB": 0, "structure": "One Sn lies 0.90 Å outwards and 0.62 Å sideways from a site of Sn, with 2 O at 2.08 and 2.17 Å and 1 Sb at 2.91 Å. From it, that site's other neighbours are 1 O at 3.80 Å. One O lies 1.17 Å along the normal and 0.88 Å sideways from a site of O, with 3 Sn at 2.08 (×2) and 2.14 Å. From it, that site's other neighbours are 1 Sn at 3.71 Å. One Sn lies 1.11 Å outwards and 0.89 Å sideways from a site of Sn, with 1 O at 2.08 Å, 1 Sb at 2.86 Å and 1 Sn at 3.06 Å. From it, that site's other neighbours are 1 O at 4.22 Å. One O lies 0.63 Å along the normal and 0.70 Å sideways from a site of O, with 3 Sn at 2.08, 2.12 and 2.20 Å. From it, that site's other neighbours are 1 Sn at 3.53 Å. One O lies 0.99 Å along the normal and 0.67 Å sideways from a site of O, with 3 Sn at 2.06, 2.09 and 2.14 Å. One O lies 0.92 Å along the normal and 0.88 Å sideways from a site of O, with 3 Sn at 2.07, 2.09 and 2.14 Å. From it, that site's other neighbours are 1 Sn at 3.25 Å. One Sb lies 0.82 Å along the normal and 0.12 Å sideways from a site of O, with 4 Sn at 2.86, 2.89, 2.91 and 2.94 Å. The sheet bends by 0.5 Å across the cell."}]}, {"charge": -2, "method": "HSE06", "net_spin_μB": 1, "structure": "One Sn lies 0.82 Å outwards and 0.60 Å sideways from a site of Sn, with 2 O at 2.08 and 2.18 Å and 1 Sb at 2.88 Å. One O lies 1.17 Å along the normal and 0.89 Å sideways from a site of O, with 3 Sn at 2.08 (×2) and 2.15 Å. From it, that site's other neighbours are 1 Sn at 3.82 Å. One Sn lies 0.83 Å outwards and 0.63 Å sideways from a site of Sn, with 1 O at 2.20 Å and 1 Sb at 2.88 Å. From it, that site's other neighbours are 2 O at 3.54 and 3.56 Å. One O lies 0.77 Å along the normal and 0.67 Å sideways from a site of O, with 3 Sn at 2.04 (×2) and 2.27 Å. One Sb lies 0.71 Å along the normal and 0.15 Å sideways from a site of O, with 4 Sn at 2.88 (×3) and 2.91 Å. Of the host's atoms, these have drawn apart: O–Sn from 2.22 to 2.68 Å. The sheet bends by 0.5 Å across the cell.", "largest_moments_μB": ["Sn 0.52", "Sn 0.15", "Sn 0.07"], "Bader_charges_e": ["Sn +0.98", "O -1.35", "Sn +0.42", "O -1.35", "Sb -0.70"], "one_electron_levels_in_the_gap_eV": {"HSE06": ["0.00: up, filled, 60% on Sn, 40% on O", "0.07: up, filled, 60% on Sn, 39% on O", "0.53: up, filled, 52% on Sn, 30% on Sb, 18% on O", "0.65: up, filled, 44% on Sn, 38% on Sb, 18% on O", "0.83: up, filled, 56% on Sn, 28% on Sb, 15% on O", "2.00: up, filled, 79% on Sn, 18% on O", "3.56: up, empty, 72% on Sn, 24% on O", "3.68: up, empty, 70% on Sn, 24% on O, 5% on Sb", "3.77: up, empty, 76% on Sn, 22% on O", "0.01: down, filled, 60% on Sn, 40% on O", "0.08: down, filled, 61% on Sn, 39% on O", "0.60: down, filled, 52% on Sn, 30% on Sb, 18% on O", "0.72: down, filled, 41% on Sn, 40% on Sb, 18% on O", "0.88: down, filled, 57% on Sn, 28% on Sb, 15% on O", "3.15: down, empty, 78% on Sn, 19% on O", "3.60: down, empty, 72% on Sn, 24% on O", "3.72: down, empty, 70% on Sn, 25% on O", "3.81: down, empty, 77% on Sn, 21% on O"], "r²SCAN+rVV10 with spin–orbit coupling": ["0.05 (×3): filled", "0.07: filled", "0.12 (×2): filled", "0.43: filled", "0.47: filled", "0.64: filled", "0.69: filled", "0.82 (×2): filled", "1.82: filled", "2.68: empty", "3.07: empty", "3.11: empty", "3.19 (×2): empty", "3.28: empty", "3.32: empty"]}, "charge_correction_eV": 2.87, "nearest_atoms": ["Sn 0.04 -1.53 2.06", "O 1.95 -1.82 1.30", "Sn 0.20 3.47 1.74", "O -2.46 -1.09 -0.86", "Sb -0.05 0.89 0.49", "Sn 1.81 -2.67 -0.59", "Sn -3.59 -0.85 0.83", "Sn -1.89 -3.04 -1.12", "Sn 3.95 -1.04 1.45", "O 3.67 0.42 -0.06", "O -0.36 -2.94 0.45", "O 0.24 4.76 -0.04", "Sn -2.02 1.00 -1.60", "Sn 2.10 0.81 -1.46", "O 4.00 -2.76 0.07", "O -3.75 1.09 -0.16", "O -3.75 -3.22 -0.01", "O 1.94 -4.63 0.22", "O -2.21 3.10 -0.86", "O -5.49 -0.96 -0.20", "O 2.52 2.75 -0.84", "Sn 0.24 6.76 1.09", "Sn 3.96 -4.57 1.30", "Sn 3.51 2.70 1.01"], "next_states_found": [{"higher_by_eV": {"HSE06": 0.01}, "net_spin_μB": 1, "structure": "One O lies 1.02 Å along the normal and 0.82 Å sideways from a site of O, with 3 Sn at 2.08 (×2) and 2.14 Å. From it, that site's other neighbours are 1 Sn at 3.98 Å. One O lies 0.62 Å along the normal and 0.74 Å sideways from a site of O, with 3 Sn at 2.09, 2.13 and 2.15 Å. From it, that site's other neighbours are 1 Sn at 3.49 Å. One O lies 0.87 Å along the normal and 0.53 Å sideways from a site of O, with 3 Sn at 2.07 and 2.10 (×2) Å. From it, that site's other neighbours are 1 Sn at 3.51 Å. One O lies 0.86 Å along the normal and 0.72 Å sideways from a site of O, with 3 Sn at 2.05 (×2) and 2.24 Å. From it, that site's other neighbours are 1 Sn at 3.78 Å. One O lies 0.81 Å along the normal and 0.65 Å sideways from a site of O, with 3 Sn at 2.04, 2.07 and 2.24 Å. From it, that site's other neighbours are 1 Sn at 3.63 Å. One Sb lies 0.26 Å along the normal and 0.13 Å sideways from a site of O, with 4 Sn at 2.85, 2.88 (×2) and 2.90 Å. Of the host's atoms, these have drawn apart: O–Sn from 2.22 to 2.82 Å. The sheet bends by 0.3 Å across the cell."}]}], "lowest_neutral_shapes_of_the_search": [{"method": "r²SCAN+rVV10, roughly, in the small cell", "above_the_lowest_eV": 0.0, "net_spin_μB": 1, "structure": "One O lies 1.02 Å along the normal and 0.74 Å sideways from a site of O, with 3 Sn at 2.05, 2.10 and 2.16 Å. From it, that site's other neighbours are 3 O at 2.56, 2.69 and 3.06 Å and 1 Sn at 3.87 Å. One O lies 0.84 Å along the normal and 0.59 Å sideways from a site of O, with 3 Sn at 2.09 (×2) and 2.18 Å. From it, that site's other neighbours are 3 O at 2.61, 2.69 and 2.97 Å and 1 Sn at 3.60 Å. One O lies 0.83 Å along the normal and 0.57 Å sideways from a site of O, with 3 Sn at 2.09 (×2) and 2.18 Å. From it, that site's other neighbours are 3 O at 2.61, 2.69 and 2.97 Å and 1 Sn at 3.59 Å. One O lies 1.01 Å along the normal and 0.73 Å sideways from a site of O, with 3 Sn at 2.05, 2.10 and 2.16 Å. From it, that site's other neighbours are 3 O at 2.56, 2.69 and 3.06 Å and 1 Sn at 3.87 Å. One Sb lies 0.21 Å along the normal from a site of O, with 4 Sn at 2.91 (×2) and 2.96 (×2) Å. The sheet bends by 0.2 Å across the cell."}, {"method": "r²SCAN+rVV10, roughly, in the small cell", "above_the_lowest_eV": 0.02, "net_spin_μB": 1, "structure": "One O lies 0.97 Å along the normal and 0.76 Å sideways from a site of O, with 3 Sn at 2.03, 2.11 and 2.17 Å. From it, that site's other neighbours are 3 O at 2.56, 2.70 and 3.05 Å and 1 Sn at 3.79 Å. One O lies 0.93 Å along the normal and 0.66 Å sideways from a site of O, with 3 Sn at 2.07, 2.10 and 2.18 Å. From it, that site's other neighbours are 3 O at 2.59, 2.71 and 3.06 Å and 1 Sn at 3.80 Å. One O lies 0.89 Å along the normal and 0.70 Å sideways from a site of O, with 3 Sn at 2.08 (×2) and 2.15 Å. From it, that site's other neighbours are 3 O at 2.57, 2.70 and 2.99 Å and 1 Sn at 3.52 Å. One O lies 1.05 Å along the normal and 0.76 Å sideways from a site of O, with 3 Sn at 2.07, 2.09 and 2.16 Å. From it, that site's other neighbours are 3 O at 2.56, 2.71 and 3.11 Å and 1 Sn at 3.93 Å. One Sb lies 0.12 Å along the normal and 0.19 Å sideways from a site of O, with 4 Sn at 2.87, 2.92 (×2) and 2.93 Å. The sheet bends by 0.2 Å across the cell."}, {"method": "r²SCAN+rVV10, roughly, in the small cell", "above_the_lowest_eV": 0.1, "net_spin_μB": 1, "structure": "One Sn lies 0.79 Å outwards and 1.12 Å sideways from a site of Sn, with 2 O at 2.12 and 2.16 Å, 1 Sb at 2.86 Å and 1 Sn at 3.27 Å. From it, that site's other neighbours are 1 O at 3.98 Å. One Sb lies 0.58 Å beyond the sheet's outer plane of atoms, in a hollow, with 3 Sn at 2.86, 2.94 and 3.03 Å. A site of O is empty, and around it O–Sn is 2.12 (×2), 2.17, 2.20, 2.32 and 2.52 Å, against 2.21 Å in the perfect sheet. Those two sites are 2.21 Å apart. The sheet bends by 0.2 Å across the cell."}, {"method": "r²SCAN+rVV10, roughly, in the small cell", "above_the_lowest_eV": 0.1, "net_spin_μB": 1, "structure": "One Sn lies 1.07 Å outwards and 1.04 Å sideways from a site of Sn, with 2 O at 2.06 and 2.18 Å, 1 Sb at 2.88 Å and 1 Sn at 3.27 Å. One O lies 1.29 Å along the normal and 1.05 Å sideways from a site of O, with 3 Sn at 2.06, 2.10 and 2.21 Å. From it, that site's other neighbours are 3 O at 2.52, 2.71 and 3.27 Å and 1 Sn at 3.82 Å. One O lies 0.85 Å along the normal and 0.57 Å sideways from a site of O, with 3 Sn at 2.11 Å. From it, that site's other neighbours are 3 O at 2.58, 2.66 and 3.12 Å. One Sb lies 0.95 Å along the normal and 0.46 Å sideways from a site of O, with 4 Sn at 2.86, 2.88 and 2.92 (×2) Å. From it, that site's other neighbours are 2 O at 3.31 and 3.37 Å. Of the host's atoms, these have drawn apart: O–Sn from 2.21 to 2.69 Å. The sheet bends by 0.3 Å across the cell."}], "the_same_neutral_atoms_as_another_defect": {"lower_by_eV": {"HSE06": 0.14, "r²SCAN+rVV10": 0.26}, "method": "HSE06", "net_spin_μB": 1, "structure": "One Sn lies 0.68 Å outwards and 0.89 Å sideways from a site of Sn, with 2 O at 2.18 and 2.21 Å and 1 Sb at 2.88 Å. From it, that site's other neighbours are 1 O at 3.94 Å. One Sb lies 1.17 Å beyond the sheet's outer plane of atoms, with 4 Sn at 2.88, 2.99, 3.14 and 3.25 Å. A site of O is empty, and around it Sn–Sn is 3.46, 3.53 and 3.93 Å, against 3.54 and 3.78 Å in the perfect sheet. Those two sites are 2.22 Å apart. The sheet bends by 0.2 Å across the cell."}, "run_times": ["r²SCAN+rVV10 single point in our DFT code (64 atoms): 26 s on 4 vCPUs (AMD EPYC).", "r²SCAN+rVV10 rough relaxations of the search, up to eight in turn, in our DFT code, 21 runs (64 atoms): 164 to 2,441 s each on 4 vCPUs (AMD EPYC 9755).", "relaxations with a learned potential, and not DFT (64 atoms): 13 s on one shared H100.", "r²SCAN+rVV10 single point in our DFT code, 7 runs (100 atoms): 32 to 182 s each on 16 vCPUs (AMD EPYC, AMD EPYC 9755).", "r²SCAN+rVV10 relaxation in our DFT code, 14 runs (100 atoms): 146 to 442 s each on 16 vCPUs (AMD EPYC 9755).", "HSE06 single point in our DFT code (100 atoms): 16 s on one H200.", "HSE06 relaxation in our DFT code, 23 runs (100 atoms): 13 to 52 s each on one H100.", "r²SCAN+rVV10 search for a lower electronic state in our DFT code, 8 runs (100 atoms): 237 to 335 s each on 16 vCPUs (AMD EPYC 9755).", "HSE06 search for a lower electronic state in our DFT code, 7 runs (100 atoms): 31 to 40 s each on one H100.", "screened hybrid single point in our DFT code (100 atoms): 31 s on one H200.", "screened hybrid single point with a search for a lower electronic state in our DFT code, 5 runs (100 atoms): 41 to 109 s each on one H100.", "rev-vdW-DF2 single point in our DFT code (100 atoms): 28 s on 16 vCPUs (AMD EPYC).", "rev-vdW-DF2 relaxation with a search for a lower electronic state in our DFT code, 5 runs (100 atoms): 132 to 440 s each on 16 vCPUs (AMD EPYC 9755, Intel Xeon 6975P-C).", "r²SCAN+rVV10 spin–orbit single point in our DFT code (100 atoms): 14 s on one H100.", "r²SCAN+rVV10 spin–orbit single point with a search for a lower electronic state in our DFT code, 5 runs (100 atoms): 14 to 31 s each on one H100.", "r²SCAN+rVV10 single point in our DFT code (196 atoms): 25 s on one H100.", "r²SCAN+rVV10 relaxation in our DFT code, 5 runs (196 atoms): 21 to 53 s each on one H100."]}